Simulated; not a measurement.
{"material": "amorphous Al₆₃Hf₂₅Si₁₂ oxynitride with 40% N", "family": "amorphous high-κ oxides", "design": {"base": "Al", "second": "Si", "second_percent": 12, "third": "Hf", "third_percent": 25, "fourth": null, "fourth_percent": 0, "nitrogen": 40}, "nominal_atomic_percent": {"Al": 26.2, "Hf": 10.4, "N": 23.36, "O": 35.04, "Si": 4.99}, "method": "One cell of this glass, which learned potentials quenched from the melt and DFT then relaxed. One cell's values scatter about the glass's. Springs kept the hot anions from pairing. So fast a quench leaves more disorder than a real glass has, and the composition may really crystallise or unmix. VASP then calculated the cells in r²SCAN+rVV10 at one k-point, without spin. A cell counts as relaxed if no force is over 0.15 eV/Å. A learned potential proposes how the ions follow a strain or a field, and directions in which it slides are pinned. That can leave one cell's modulus a fifth too high. The moduli are Voigt's averages, an upper bound. Neighbours are counted within 1.32 times the cation's usual distance to its three nearest anions, and their means are over the cations. The mean bond length averages each kind of bond's median. The formation energy is from the elements' crystals and molecules, whose runs had their own cutoff and k-meshes, with no correction. The electrons' responses are plain r²SCAN's. The spectrum is of independent electrons on a finer mesh, with the empty bands raised by HSE06's shift. Tauc's line is fitted where α is 30,000 to 200,000 per cm, and no gap is given where it ends well below the cells' lowest transitions. The index is at 633 nm, from ε∞ in a finite field, with that spectrum's dispersion.", "check_against_measurements": {"summary": "Against measurements on dense films and bulk glasses of oxides and oxynitrides, this method's mean error, and its root-mean-square error in a change, were: density 1% low and 5% (45 cases); Young's modulus 18% low and 21% (29 cases); index 1% high and 3% (34 cases); dielectric constant κ 3% low and 37% (76 cases); Tauc gap 13% low and 23% (31 cases, and 1 with no value). Over amorphous materials of all sorts, they were 1% high and 2% for 50 bond lengths, and 1% high and 13% for 53 coordination numbers. No formation energy or thermal conductivity was compared.", "properties": {"density": {"bar": "met", "least_change_taken_as_resolved": "12%"}, "Young's modulus": {"bar": "missed, with an error in a change of 21% (23% among films), against a bar of 11% and 64% for predicting no change", "least_change_taken_as_resolved": "26%"}, "refractive index": {"bar": "missed, with an error in a change of 4.1% among films, against a bar of 3.5% and 19% for predicting no change", "least_change_taken_as_resolved": "7%"}, "dielectric constant κ": {"bar": "missed, with an error in a change of 37% (45% among films), against a bar of 15% and 90% for predicting no change", "least_change_taken_as_resolved": "57%"}, "Tauc gap": {"bar": "missed, with an error in a change of 23%, against a bar of 9% and 39% for predicting no change", "least_change_taken_as_resolved": "26%"}, "mean bond length": {"bar": "missed, with an error in a change of 2.7% among films, against a bar of 2% and 22% for predicting no change", "least_change_taken_as_resolved": "4%"}, "mean coordination number": {"bar": "missed, with an error in a change of 13% (15% among films), against a bar of 10% and 69% for predicting no change", "least_change_taken_as_resolved": "17%"}}}, "atoms_in_the_cell": {"Al": 26, "Hf": 11, "N": 24, "O": 35, "Si": 5}, "density_g_per_cm3": 5.363, "youngs_modulus_gpa": 177.19, "mean_coordination": 4.643, "mean_bond_length_angstrom": 1.928, "formation_energy_ev_per_atom": -2.488, "static_dielectric_constant": 12.893, "refractive_index": 2.022, "tauc_gap_ev": 4.325, "bulk_modulus_gpa": 149.561, "shear_modulus_gpa": 68.017, "electronic_dielectric_constant": 3.955, "hse06_gap_between_levels_at_gamma_ev": 4.173, "failures": [], "structure_from_the_learned_potential": {"cubic_cell_side_angstrom": 10.479, "positions_angstrom": {"Al": [[4.223, 5.14, 2.126], [8.713, 0.11, 1.392], [7.232, 5.753, 9.626], [8.105, 4.835, 5.03], [1.889, 9.69, 4.156], [0.605, 4.064, 5.128], [10.339, 5.2, 9.537], [7.077, 7.761, 6.61], [4.767, 8.486, 8.358], [8.659, 4.074, 7.379], [10.472, 7.773, 1.296], [5.854, 6.373, 4.105], [0.536, 9.257, 9.705], [2.725, 9.971, 1.239], [4.962, 0.296, 0.167], [5.476, 3.612, 10.152], [5.481, 5.505, 7.246], [5.207, 1.296, 8.001], [3.116, 2.794, 0.741], [6.452, 2.861, 5.555], [10.017, 2.047, 9.341], [2.221, 9.259, 6.907], [1.079, 1.764, 2.726], [5.632, 2.281, 2.554], [8.877, 2.56, 3.246], [8.347, 5.882, 2.038]], "Hf": [[9.044, 8.415, 4.0], [6.218, 8.445, 1.545], [2.742, 6.367, 5.014], [2.629, 3.731, 7.917], [10.059, 6.716, 7.066], [8.049, 8.502, 9.474], [0.762, 4.966, 2.129], [4.891, 9.074, 4.956], [3.27, 7.312, 0.438], [3.31, 1.824, 5.181], [0.042, 1.429, 6.167]], "N": [[1.827, 0.218, 5.73], [3.568, 5.411, 6.847], [4.705, 3.514, 1.487], [5.933, 1.86, 9.575], [7.571, 6.983, 0.582], [1.577, 8.547, 0.72], [6.961, 9.924, 0.211], [8.656, 7.494, 5.838], [9.679, 6.953, 2.727], [3.492, 7.276, 8.933], [3.084, 1.002, 0.138], [9.683, 4.869, 5.963], [1.306, 5.338, 8.39], [7.899, 10.377, 8.342], [9.234, 4.122, 2.136], [8.57, 1.602, 0.051], [9.431, 2.396, 7.608], [6.86, 4.442, 6.456], [4.326, 9.041, 0.827], [1.842, 9.872, 8.521], [1.406, 5.275, 4.067], [6.481, 7.569, 8.327], [1.63, 7.42, 6.637], [8.809, 5.574, 8.543]], "O": [[9.954, 8.164, 8.677], [4.862, 10.204, 8.756], [3.61, 3.583, 9.663], [4.038, 2.281, 7.134], [4.245, 0.25, 4.423], [4.009, 8.861, 6.738], [7.331, 5.619, 3.589], [5.728, 6.856, 5.815], [5.954, 8.037, 3.558], [9.881, 3.625, 10.193], [7.944, 9.503, 2.649], [9.814, 1.204, 2.418], [4.341, 5.565, 3.862], [5.194, 0.762, 1.881], [8.905, 0.262, 5.715], [1.641, 3.047, 6.174], [1.476, 3.079, 1.478], [7.941, 3.047, 4.644], [1.947, 0.16, 2.664], [1.453, 2.213, 8.664], [10.417, 2.52, 4.366], [3.059, 8.274, 4.224], [6.482, 1.406, 6.632], [5.219, 2.632, 4.34], [5.736, 4.987, 8.959], [2.421, 2.491, 3.661], [5.019, 6.572, 1.454], [0.303, 9.075, 4.083], [6.676, 9.442, 6.043], [2.631, 5.601, 1.48], [7.406, 2.398, 2.164], [0.436, 0.624, 10.125], [0.191, 6.152, 0.486], [9.546, 9.143, 0.509], [7.263, 4.187, 0.2]], "Si": [[8.442, 3.195, 0.815], [7.634, 0.184, 6.718], [1.93, 0.812, 9.377], [7.32, 0.828, 9.686], [2.501, 6.468, 7.84]]}}, "structure_relaxed_by_dft": {"cubic_cell_side_angstrom": 10.465, "positions_angstrom": {"Al": [[4.219, 5.124, 2.125], [8.685, 0.109, 1.391], [7.22, 5.739, 9.612], [8.095, 4.824, 5.021], [1.894, 9.676, 4.146], [0.607, 4.061, 5.124], [10.319, 5.192, 9.523], [7.061, 7.756, 6.596], [4.756, 8.473, 8.358], [8.638, 4.061, 7.37], [10.446, 7.77, 1.299], [5.845, 6.371, 4.093], [0.523, 9.249, 9.695], [2.726, 9.954, 1.236], [4.962, 0.293, 0.155], [5.465, 3.603, 10.141], [5.473, 5.507, 7.236], [5.207, 1.295, 7.981], [3.097, 2.791, 0.753], [6.442, 2.864, 5.553], [10.013, 2.048, 9.336], [2.223, 9.253, 6.894], [1.073, 1.764, 2.733], [5.623, 2.26, 2.549], [8.864, 2.542, 3.249], [8.334, 5.877, 2.037]], "Hf": [[9.026, 8.415, 4.004], [6.203, 8.433, 1.547], [2.748, 6.361, 4.998], [2.626, 3.724, 7.911], [10.052, 6.7, 7.05], [8.036, 8.474, 9.457], [0.747, 4.979, 2.131], [4.889, 9.058, 4.958], [3.257, 7.295, 0.447], [3.316, 1.842, 5.167], [0.056, 1.438, 6.159]], "N": [[1.84, 0.229, 5.716], [3.566, 5.407, 6.844], [4.702, 3.498, 1.481], [5.931, 1.856, 9.56], [7.562, 6.971, 0.578], [1.575, 8.535, 0.723], [6.961, 9.905, 0.201], [8.647, 7.487, 5.834], [9.68, 6.933, 2.737], [3.479, 7.267, 8.931], [3.082, 1.0, 0.138], [9.664, 4.849, 5.959], [1.291, 5.337, 8.371], [7.894, 10.356, 8.32], [9.214, 4.115, 2.138], [8.562, 1.6, 0.054], [9.414, 2.38, 7.601], [6.846, 4.445, 6.446], [4.32, 9.021, 0.811], [1.815, 9.87, 8.498], [1.401, 5.283, 4.07], [6.459, 7.549, 8.311], [1.634, 7.42, 6.626], [8.792, 5.567, 8.529]], "O": [[9.942, 8.146, 8.664], [4.856, 10.196, 8.737], [3.595, 3.57, 9.655], [4.053, 2.305, 7.12], [4.245, 0.251, 4.432], [4.003, 8.845, 6.736], [7.326, 5.619, 3.592], [5.707, 6.859, 5.799], [5.954, 8.035, 3.55], [9.864, 3.623, 10.185], [7.93, 9.49, 2.649], [9.796, 1.188, 2.422], [4.336, 5.55, 3.858], [5.196, 0.738, 1.874], [8.903, 0.273, 5.677], [1.644, 3.04, 6.166], [1.453, 3.068, 1.472], [7.935, 3.034, 4.647], [1.955, 0.165, 2.66], [1.439, 2.217, 8.659], [10.419, 2.518, 4.348], [3.061, 8.261, 4.207], [6.482, 1.407, 6.62], [5.221, 2.619, 4.327], [5.722, 4.976, 8.951], [2.427, 2.509, 3.647], [5.011, 6.563, 1.464], [0.306, 9.062, 4.088], [6.677, 9.434, 6.025], [2.623, 5.577, 1.48], [7.398, 2.382, 2.164], [0.428, 0.623, 10.118], [0.167, 6.153, 0.485], [9.528, 9.135, 0.506], [7.251, 4.174, 0.193]], "Si": [[8.435, 3.19, 0.816], [7.638, 0.188, 6.697], [1.922, 0.811, 9.371], [7.322, 0.825, 9.664], [2.496, 6.464, 7.828]]}}, "run_times": ["melt and quench on the learned potential PET-MAD-S 1.6 (with VASP's single points, to correct its pressure), 6 runs (101 atoms): 6,458 to 7,027 s each on 4 vCPUs (AMD EPYC).", "r²SCAN+rVV10 relaxation in VASP, 6 runs (101 atoms): 286 to 492 s each on 16 vCPUs (AMD EPYC, Intel Xeon).", "r²SCAN response to a field in VASP, 4 runs (101 atoms): 486 to 1,823 s each on 16 vCPUs (AMD EPYC, Intel Xeon).", "r²SCAN+rVV10 force constants in VASP, 4 runs (101 atoms): 552 to 612 s each on 16 vCPUs (AMD EPYC, Intel Xeon).", "r²SCAN+rVV10 elastic constants in VASP, 6 runs (101 atoms): 868 to 1,359 s each on 16 vCPUs (AMD EPYC).", "HSE06 levels in VASP, 4 runs (101 atoms): 115 to 201 s each on 16 vCPUs (AMD EPYC, Intel Xeon).", "r²SCAN optical spectrum in VASP, 4 runs (101 atoms): 454 to 822 s each on 16 vCPUs (AMD EPYC, Intel Xeon)."]}